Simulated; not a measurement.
{"what": "The least recoil energy that knocks HfF off a surface, as in sputtering and in the ion step of plasma atomic layer etching", "surface": "bare amorphous HfO₂, then modified (O replaced by 2 F: 9 in the cell, or 7.5 per nm²)", "kick": "It's given to the group HfF, led by its Hf, along the outward normal. All its atoms get the same velocity, whereas a real collision usually hits one. Of a recoil of the Hf alone, only 90% would be the motion of the group as a whole, so its threshold could be quite different.", "series": "Other records change the material, its ending, the modifier, its coverage, the kicked atoms or the angle.", "method": "Born–Oppenheimer molecular dynamics in plane-wave PAW DFT, with r²SCAN in VASP, a cutoff of 400 eV and no dipole correction. It has Γ alone, Gaussian smearing of 0.08 eV, whose free energy it follows, and the PAW files F, H, Hf_pv and O.", "search": "The kicked atoms are given one common velocity, and the rest start still, at 0 K. Velocity Verlet moves them on VASP's forces, with no thermostat and a time step that keeps each move under about 0.1 Å. As bonds stretch, the electrons are solved again from spin-polarised starts, and a lower state is taken. A trial near the threshold then goes back to about where that state became the lower. The energy that it still gains is added to the outward motion of the kicked atoms and their ligands. A trial ends once the leading atom has turned back, or has come clear, with whatever it carries, by 2.5 Å more than the covalent radii's sum and at least 4 Å, or by 0.8 Å less once it's over the whole slab and pulled by under 0.2 eV/Å. One that does neither in 1.6 ps or 700 steps, or that nears the slab's next image, counts as not leaving. One that is clear counts as leaving if it has energy to spare. That is its kinetic energy along the normal, less the binding that remains and the numerical drift of the total energy, of which a hot molecule, or one with atoms that weren't kicked, is charged only its rise's share. The binding comes from the slab and the fragment calculated apart, each neutral and as it stands. Kicks are tried until one that takes it off and one that doesn't lie within 6%. That assumes that a stronger kick never does less, which can fail where the atom runs into others or can take them with it. Where that seemed likely, a weaker kick was tried too.", "limits": "This is one site and one direction, and counts only the first flight. What leaves is taken to be neutral, and the electrons stay in their lowest state that was found. Their total spin is free to change, which a real flight may be too quick for, and would then cost more. There are no vibrations, which would spread the threshold, and no spin–orbit coupling, which would lower it for a heavy open-shell atom. It isn't the ion energy at which sputtering begins, since an ion passes on only part of its energy, and that has to be turned outwards.", "check_against_measurements": "Three thresholds in r²SCAN were checked against electron-beam damage. A threshold's largest part is the energy to free an atom, which was checked by 24 elements' cohesive energies, without zero-point or spin–orbit terms. In r²SCAN those are a mean of 0.36 eV (6%) off, and the differences between elements 0.51 eV (25%), of which 94% have the right sign. The three thresholds meet the marks that were set beforehand, and those differences miss theirs, of 20%. Neither check has a surface of this sort, so it's unchecked.", "slab": "Hf₂₈F₁₈H₆O₅₀, over 119 Å². The slab was cut from a glass that the learned potential PET-MAD-S 1.6 quenched from the melt, and that r²SCAN+rVV10 relaxed to zero stress. Its lower part is held, and carries three split water molecules. That potential placed the water, and annealed the slab, and r²SCAN+rVV10 then chose among several forms. Of the surface before its modification: This is one patch of 1.2 nm² of one glass, whose sites differ from each other and from other patches'. The modified layer is the lowest, in r²SCAN+rVV10 in our DFT code, of those that learned potentials proposed after 16,207 trial structures. A plasma leaves a layer that is less ordered, and often thicker. Its lattice is r²SCAN+rVV10's, from our DFT code. Its free atoms were relaxed in r²SCAN in VASP, to a largest force of 0.04 eV/Å.", "threshold_in_r²SCAN": {"eV": 14.8, "between_eV": [14.4, 15.19], "found": "where the spare energy vanishes, by interpolation", "the_Hf_leaves_just_above_it_as": "HfF₅"}, "doubts": ["Some of these results are doubtful; see the notes after them."], "the_kicked_atoms": {"about": "In r²SCAN, before the kick. Bonds are judged by distance, up to 1.25 times the covalent radii's sum, but none is counted between a compound's cations, and only one for an H on a non-metal. Bader's charges scatter by about 0.1 e between like atoms.", "kicked_mass_Da": 197.5, "depth_of_the_Hf_under_the_highest_atom_Å": 2.21, "bonds_to_the_rest_Å": {"Hf–O": [2.1], "Hf–F": [2.05, 2.08, 2.12, 2.16, 2.2]}, "bonds_within_the_group_Å": {"Hf–F": [1.88]}, "Bader_charges_e": {"the_kicked_Hf": 2.8, "the_whole_group": 2.15, "mean_of_the_atoms_that_hold_it": {"F": -0.74, "O": -1.28}}, "the_slab's_gap_on_these_k_points_eV": 4.57}, "frozen_removal_energy": {"about": "The energy to take the kicked atoms far away with every atom frozen, theirs and the slab's, as single points on the r²SCAN structure. The slab and the free atoms are each neutral, and each the lowest that a few starting spins led to. The other methods start from r²SCAN's electronic states, and only rVV10 has long-range dispersion. Nothing relaxes, so it's more than a desorption energy.", "eV": {"r²SCAN": 21.86, "r²SCAN+rVV10": 22.18, "PBEsol": 21.07, "RPBE": 19.02, "HSE06": 22.39}, "the_methods": "agree that it costs energy", "spread_eV": 3.38, "spread_%_of_r²SCAN's": 15.4, "moments_in_r²SCAN_μB": {"free HfF": 1, "the slab that is left": 2.99}}, "trials_in_r²SCAN": [{"kick_eV": 10.0, "outcome": "HfF₅ comes clear, but would fall back", "after_fs": 434, "steps_calculated": 146, "highest_rise_of_the_group's_centre_Å": 5.37, "binding_that_remains_eV": 4.24, "spare_eV": -3.99, "drift_of_the_total_energy_%_of_the_kick": 8.5}, {"kick_eV": 14.4, "outcome": "HfF₅ comes clear, but would fall back", "after_fs": 233, "steps_calculated": 85, "highest_rise_of_the_group's_centre_Å": 5.16, "binding_that_remains_eV": 4.14, "spare_eV": -0.33, "drift_of_the_total_energy_%_of_the_kick": 4.3}, {"kick_eV": 15.19, "outcome": "HfF₅ leaves", "after_fs": 241, "steps_calculated": 90, "highest_rise_of_the_group's_centre_Å": 5.53, "binding_that_remains_eV": 3.99, "spare_eV": 0.32, "drift_of_the_total_energy_%_of_the_kick": 4.5}, {"kick_eV": 18.65, "outcome": "HfF₅ leaves", "after_fs": 214, "steps_calculated": 90, "highest_rise_of_the_group's_centre_Å": 5.85, "kinetic_energy_along_the_normal_eV": 7.5, "binding_that_remains_eV": 3.79, "spare_eV": 3.21, "drift_of_the_total_energy_%_of_the_kick": 3.6}, {"kick_eV": 30.91, "outcome": "HfF₅ leaves", "after_fs": 123, "steps_calculated": 77, "highest_rise_of_the_group's_centre_Å": 4.43, "kinetic_energy_along_the_normal_eV": 16.42, "binding_that_remains_eV": 3.1, "spare_eV": 12.93, "drift_of_the_total_energy_%_of_the_kick": 1.9}], "the_slowest_flight_that_left": {"about": "In r²SCAN, after the kick of 15.19 eV. The rise, the kinetic energy and the pull are along the normal, for the centre of mass of the kicked atoms with any ligands that hung on them, less any that have broken away. Their moment is that within the PAW spheres, which hold only part of it.", "columns": ["fs", "rise_Å", "kinetic_energy_eV", "the_cell's_potential_energy_eV", "pull_back_eV_per_Å", "moment_μB"], "rows": [[14.75, 0.56, 13.52, 1.56, 4.92, 0.0], [27.58, 1.0, 10.97, 3.19, 6.36, 0.0], [46.87, 1.57, 7.26, 4.45, 6.11, 0.0], [65.16, 2.02, 5.5, 5.58, 1.8, 0.0], [87.57, 2.51, 3.92, 6.14, 4.14, 0.0], [116.18, 3.02, 3.15, 7.23, -1.85, 0.0], [142.19, 3.51, 4.19, 8.3, -1.12, 0.0], [166.19, 4.01, 4.54, 8.29, -1.07, 0.0], [190.19, 4.53, 5.04, 7.96, -0.03, 0.0], [214.19, 5.04, 4.05, 8.87, 3.89, 0.0], [241.14, 5.53, 2.88, 8.68, 1.45, 0.0]], "hardest_pull_eV_per_Å": 6.61, "at_a_rise_of_Å": 1.34, "as_HfF₅_comes_clear": {"angle_from_the_normal_deg": 9, "kinetic_energy_of_its_sideways_motion_eV": 0.12, "kinetic_energy_of_its_rotation_and_vibration_eV": 0.67, "kinetic_energy_of_the_slab_eV": 1.62, "largest_move_of_an_atom_of_the_slab_Å": 1.25}}, "tests_of_the_method": {"The frozen removal energy in r²SCAN on a shifted 2×2 mesh": {"eV": 21.86, "difference_eV": 0.0, "difference_%": 0.0}}, "structure": {"about": "In Å, with atoms counted from 0.", "cell": [[11.045, 0.0, 0.0], [-0.301, 10.819, 0.0], [0.0, 0.0, 26.6]], "symbols": ["O", "O", "O", "Hf", "Hf", "O", "O", "O", "Hf", "O", "Hf", "Hf", "O", "O", "O", "O", "O", "Hf", "O", "Hf", "Hf", "O", "O", "O", "O", "O", "O", "Hf", "O", "O", "Hf", "O", "Hf", "Hf", "O", "Hf", "O", "O", "O", "Hf", "O", "H", "H", "O", "H", "H", "O", "H", "H", "O", "Hf", "O", "O", "O", "O", "O", "Hf", "Hf", "O", "Hf", "O", "Hf", "O", "O", "O", "Hf", "O", "Hf", "O", "Hf", "O", "Hf", "Hf", "Hf", "Hf", "Hf", "O", "Hf", "O", "O", "O", "F", "O", "O", "O", "F", "F", "F", "F", "F", "F", "F", "F", "F", "F", "F", "F", "F", "F", "F", "F", "F"], "positions": [[4.261, 1.958, 4.916], [9.528, 8.735, 4.066], [10.165, 4.413, 4.75], [1.026, 4.792, 4.981], [-0.088, 9.996, 4.558], [4.146, 7.474, 2.655], [6.901, 8.256, 4.61], [1.971, 3.436, 3.627], [3.057, 7.979, 4.209], [5.046, 4.194, 6.951], [2.333, 1.742, 4.914], [5.618, 2.347, 6.356], [9.872, 0.572, 5.287], [7.57, 2.533, 5.751], [1.544, 9.102, 3.87], [0.983, 5.385, 6.872], [2.018, 6.307, 4.3], [8.725, 8.243, 5.782], [9.403, 6.454, 6.39], [8.717, 4.309, 6.109], [5.617, 9.168, 6.042], [10.53, 9.066, 6.431], [4.279, 2.08, 8.061], [5.564, 0.263, 6.567], [1.72, 0.124, 5.932], [3.958, 7.954, 6.117], [6.887, 7.56, 6.973], [8.797, 1.012, 6.78], [7.66, 9.826, 6.836], [9.74, 2.813, 7.216], [-0.152, 6.857, 7.828], [7.726, 4.499, 7.956], [0.732, 10.249, 7.7], [0.517, 3.438, 7.92], [1.548, 3.061, 6.13], [6.206, 5.764, 7.69], [1.466, 8.172, 7.661], [6.846, 1.814, 8.203], [5.192, 9.052, 8.168], [3.387, 7.977, 8.179], [6.962, 5.309, 5.578], [6.879, 6.044, 4.958], [6.892, 8.544, 3.691], [1.034, 0.885, 3.479], [0.503, 1.544, 3.021], [2.618, 3.776, 3.006], [4.565, 9.685, 4.312], [4.377, 10.627, 4.22], [3.936, 6.808, 2.0], [4.223, 6.124, 8.346], [4.043, 3.953, 8.788], [9.433, 8.114, 8.765], [10.022, 0.205, 8.215], [10.315, 5.002, 8.605], [5.725, 4.155, 9.707], [2.828, 10.123, 8.542], [5.219, 0.307, 8.677], [7.345, 8.674, 8.797], [1.037, 1.534, 8.402], [7.468, 3.201, 9.57], [0.474, 6.821, 9.864], [4.644, 5.226, 12.806], [6.84, 6.819, 9.449], [0.486, 9.919, 9.703], [4.268, 0.422, 10.494], [10.691, 1.066, 9.943], [8.394, 4.656, 10.722], [10.341, 5.099, 10.577], [9.978, -0.337, 11.27], [2.339, 9.982, 10.633], [3.035, 8.098, 10.231], [10.154, 8.562, 10.692], [7.522, 6.587, 11.444], [7.68, 10.879, 11.318], [4.82, 1.08, 12.411], [1.627, 3.14, 11.911], [0.966, 8.557, 11.801], [1.9, 6.886, 11.405], [9.572, 6.774, 11.498], [11.987, 5.083, 11.801], [0.154, 3.129, 10.277], [2.064, 4.415, 8.896], [6.669, 10.444, 9.559], [8.79, 1.712, 10.232], [7.983, 8.702, 10.851], [3.476, 5.386, 10.95], [7.8, 11.8, 12.988], [1.448, 1.021, 11.144], [4.916, 5.492, 14.625], [3.172, 2.94, 10.502], [7.55, 7.4, 13.174], [5.198, 0.858, 14.236], [0.229, 2.552, 13.029], [3.159, 10.221, 12.522], [6.156, -0.496, 12.175], [3.139, 6.752, 13.015], [5.399, 6.833, 11.78], [6.654, 4.997, 12.547], [2.953, 1.814, 12.846], [6.421, 1.802, 11.09], [5.003, 3.187, 12.568], [2.85, 4.225, 13.192]], "held_atoms": [0, 1, 2, 3, 4, 5, 6, 7, 8, 9, 10, 11, 12, 13, 14, 15, 16, 17, 18, 19, 20, 21, 22, 23, 24, 25, 26, 27, 28, 29, 30, 31, 32, 33, 34, 35, 36, 37, 38, 39, 40, 41, 42, 43, 44, 45, 46, 47, 48], "kicked_atoms": [74, 91], "direction_of_the_kick": [0, 0, 1], "moves_of_over_0.2_Å_by_the_end_of_the_trial_at_15.19_eV": {"Hf 61": [0.01, 0.33, 0.24], "O 68": [-0.08, 0.18, 0.05], "Hf 73": [0.09, 0.52, 0.05], "Hf 74": [-0.57, -0.25, 5.51], "O 80": [0.14, -0.02, 0.18], "O 82": [0.05, -0.02, 0.28], "O 83": [0.18, 0.26, -0.1], "O 84": [0.06, -0.24, 0.08], "F 85": [0.09, 0.2, -0.01], "F 86": [-0.57, 0.01, 0.12], "F 88": [0.26, 0.16, 0.18], "F 90": [0.09, -1.24, 0.15], "F 91": [-1.01, 0.02, 5.68], "F 92": [0.9, -0.15, 0.36], "F 93": [0.09, -0.38, 5.24], "F 94": [-0.78, 1.16, 4.08], "F 96": [0.14, 0.25, 0.28], "F 97": [-0.66, -0.43, -0.54], "F 98": [-0.03, -0.39, 3.93], "F 99": [0.19, 0.27, -0.16], "F 100": [0.33, -0.72, 5.4], "F 101": [0.5, -0.22, -0.06]}}, "notes_on_the_results": {"doubts": ["At 15.19 eV, HfF₅ came clear with no moment, though it has an odd number of electrons when neutral. So it's probably an ion there, and the binding that remains, 3.99 eV (26% of the kick), includes the cost of making it neutral. As an ion, it may leave after a weaker kick."]}, "run_times": ["r²SCAN relaxation in VASP (102 atoms): 689 s on 32 vCPUs (AMD EPYC).", "single point in VASP (r²SCAN), 9 runs (96 to 102 atoms): 109 to 1,830 s each on 32 vCPUs (AMD EPYC, Intel Xeon).", "single points of a free atom or molecule in VASP, in several spin states (r²SCAN), 6 runs (2 to 6 atoms): 156 to 553 s each on 16 vCPUs (AMD EPYC, Intel Xeon).", "a leg of a r²SCAN trajectory in VASP, 7 runs (102 atoms): 478 to 4,912 s each on 32 vCPUs (AMD EPYC, Intel Xeon).", "single points in VASP (r²SCAN, r²SCAN+rVV10, PBEsol, RPBE), 2 runs (100 to 102 atoms): 474 to 1,842 s each on 32 vCPUs (AMD EPYC).", "single points of a free atom or molecule in VASP, in several spin states (r²SCAN, r²SCAN+rVV10, PBEsol, RPBE) (2 atoms): 220 s on 16 vCPUs (AMD EPYC).", "r²SCAN single point in VASP, with Bader's charges by critic2 (102 atoms): 280 s on 32 vCPUs (Intel Xeon).", "single points in VASP (r²SCAN, HSE06), 2 runs (100 to 102 atoms): 909 to 2,589 s each on 32 vCPUs (AMD EPYC).", "single points of a free atom or molecule in VASP, in several spin states (r²SCAN, HSE06) (2 atoms): 124 s on 16 vCPUs (AMD EPYC)."]}